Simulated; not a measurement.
{"formula": "HgCd2Te2Se", "space_group": "Cmc2_1", "property": "point defect", "of": {"defect": "Cr on Cd's site"}, "method": {"name": "HSE06 supercell at one k-point, with the atoms held where r²SCAN+rVV10 left them after a search in PBEsol, and corrected for its size", "program": "VASP 6.6.1, with our DFT code for the band gap and the permittivities, and pydefect 0.10.1 for the correction", "known_error": "Twelve levels of V to Ni in five semiconductors, none an oxide or halide, lay 0.2 eV too near the valence band on average and up to 0.75."}, "notes": ["Charges from +4 to −4 were calculated, in a supercell of 48 atoms whose images lie 10.8 Å apart. There, at one mean-value k-point, away from Γ, VASP relaxed 50 defect structures with PBEsol, and then, with r²SCAN+rVV10, the best at each charge that the defect held. A relaxation stops, often at its first step in the second functional, once it is predicted to gain under 4 meV more in the first or 8 meV in the second, and that gain is counted. One that runs out of steps may have up to 50 meV left. The size correction (after Kumagai and Oba) uses a static permittivity of 12.6 to 13.7 by axis.", "Where Cr has a partly filled d or f shell, its levels are less sure, since its structures and spins come from semilocal functionals, and a hybrid too can misplace such a shell.", "Only the nearest neighbours are listed, so longer bonds may be left out.", "The remaining notes are on the crystal's structure and ground state.", "Without spin–orbit coupling, a narrow gap in r²SCAN+rVV10 of a compound of Sb, Te, Hg or Tl can be too wide as well as too narrow.", "With spin–orbit coupling a gap in r²SCAN+rVV10 is usually too narrow, so it needn't be nearer the real one than the gap without."], "structure": {"cell": {"a": 13.528, "b": 7.801, "c": 7.404}, "sites": [["Hg", "4a", 0, 0.1631, 0], ["Cd", "8b", 0.158, 0.3232, 0.4751], ["Te", "8b", 0.1656, 0.3336, 0.8561], ["Se", "4a", 0, 0.1575, 0.361]], "relaxed_in": "r²SCAN+rVV10", "starting_structure": "a calculated one from the Alexandria database"}, "values": {"host_band_gap_eV": 1.01, "stable_charges": [1, 0], "transition_levels": [{"charges": "+1/0", "above_valence_band_eV": 0.13, "below_conduction_band_eV": 0.88}]}, "ground_state": {"method": "r²SCAN+rVV10", "program": "our DFT code", "energy_above_hull_meV_per_atom": 35, "magnetic_order": "none"}, "notes_on_the_results": {"notes": ["VASP then ran HSE06 on seven of the defect's structures and on the perfect cell, with the atoms held. Those are the states that were stable in r²SCAN or might become so, with any other spin that lay lowest in PBEsol but that neither of the two could hold, and the hybrid hasn't tested any other charge. The valence-band top is the perfect cell's highest level, moved by r²SCAN's step from its k-point to the true top, and the gap of 1.0 eV is HSE06's by our DFT code. These values leave out spin–orbit coupling, which narrows the ground state's gap by 0.19 eV.", "As the Fermi level rises through the gap, the defect's charge goes from +1 to 0. (+1/0) lies 0.13 eV above the valence-band top and 0.88 eV below the conduction-band bottom. No negative state was found to be stable in the gap (though the crossing (0/−1) lies only 0.30 eV inside the conduction band).", "Counting from the valence-band top, the study from r²SCAN+rVV10's energies, in the same gap, has (+1/0) at 0.40 eV.", "At a charge of +1, with three unpaired electrons and 85% of the atoms' spin on one Cr, it has 1 Se at 2.43 Å and 3 Te at 2.68 Å, where Cd had 1 Se at 2.64 Å and 3 Te at 2.82 Å. At a charge of 0, with four unpaired electrons and 93% of the atoms' spin on one Cr, it has 1 Se at 2.50 Å and 3 Te at 2.69 to 2.75 Å, where Cd had 1 Se at 2.64 Å and 3 Te at 2.82 Å.", "In HSE06 some of the charge is in a band at a charge of +4, −2 and −4, so those are left out."]}, "run_times": {"this_property": ["Our DFT code, r²SCAN single point, 2 runs (12 atoms): 14 s (3×3×3 k-mesh) and 35 s (5×5×5 k-mesh) on 4 vCPUs (AMD EPYC).", "Our DFT code, r²SCAN single point with band energies (12 atoms, 72 k-points, bands at 76 k-points): 23 s on 16 vCPUs (AMD EPYC).", "Our DFT code, r²SCAN single point with band energies (12 atoms, 72 k-points, bands at 4 k-points): 23 s on 4 vCPUs (AMD EPYC).", "Our DFT code, HSE06 single point (12 atoms, 36 k-points): 2.3 min on 16 vCPUs (AMD EPYC).", "Our DFT code, r²SCAN single point with band energies (12 atoms, 60 k-points, bands at 4 k-points): 24 s on 4 vCPUs (AMD EPYC).", "Our DFT code, r²SCAN DFPT Γ-point phonons, permittivity and Born charges with their ground state (12 atoms, 5×5×5 k-mesh, further k-points of its own for the field's response): 3.7 min on 16 vCPUs (AMD EPYC).", "pydefect, finite-size charge corrections, 58 runs: 2 to 3 s each on 4 vCPUs (AMD EPYC), summing to 2.1 min.", "Its runs, timed or not, include those on the perfect crystal, and the semilocal search for the defect's structures."]}}